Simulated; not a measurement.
{"formula": "Pb2(SeO4)F2", "space_group": "C2/c", "property": "relaxed structure and formation energy", "method": {"name": "r²SCAN", "program": "dft", "known_error": "On oxides and halides in our tests, it missed measured formation enthalpies by 0.07 eV per atom and volumes by 1% on average. Its competing phases and elements may have used one too. Put on one zero, their energies agreed within 0.13 meV per atom in nine of ten, but about one magnetic run in fifty ended in another state."}, "notes": ["A learned potential took the relaxation's first steps, and DFT finished it. No distortion of lower symmetry was looked for, except any that an order of spins or orbitals brings, so the crystal may be unstable against one.", "The values with spin–orbit coupling rest on a further run, with no atom moved. All the others leave it out. In our tests on four compounds of Pb, formation energies lay 0.12 eV per atom below measured enthalpies on average without the coupling, and 0.03 below with it.", "The hull is built from a list of measured and predicted phases of these elements, in the same method. Most of those were relaxed by a learned potential and then loosely by DFT, which in a few left the potential's cell as it was.", "Without spin–orbit coupling, which lowers free atoms of Tl, Pb, Bi and Po, the cohesive energy is too high.", "A label such as O1 counts that element's sites, in the structure's order.", "The formation energy is relative to fcc Pb, trigonal Se, O₂ molecules and F₂ molecules.", "Our list of phases has no other structure of this formula, so none was compared.", "The gap in r²SCAN is typically 20 to 30% too narrow, by our tests.", "With spin–orbit coupling a gap in r²SCAN is usually too narrow, so it needn't be nearer the real one than the gap without."], "structure": {"cell": {"a": 14.172, "b": 4.613, "c": 8.825, "beta": 108.74}, "sites": [["Pb", "8f", 0.1606, 0.0108, 0.0781], ["Se", "4e", 0, 0.4592, 0.25], ["O", "8f", 0.0072, 0.2448, 0.4043], ["O", "8f", 0.1016, 0.3431, 0.7922], ["F", "8f", 0.2472, 0.4508, 0.6198]], "relaxed_in": "r²SCAN", "before_relaxation": {"source": "a calculated one from the Open Quantum Materials Database", "space_group": "C2/c", "cell": {"a": 14.032, "b": 4.584, "c": 8.784, "beta": 109.11}, "sites": [["Pb", "8f", 0.1615, 0.0231, 0.0787], ["Se", "4e", 0, 0.4608, 0.25], ["O", "8f", 0.0059, 0.2423, 0.4067], ["O", "8f", 0.1046, 0.3386, 0.7963], ["F", "8f", 0.2453, 0.453, 0.6198]]}}, "values": {"formation_energy_eV_per_atom": -1.554, "energy_above_hull_meV_per_atom": 0, "cohesive_energy_eV_per_atom": 3.92, "band_gap_eV": 3.72, "gap_is_direct": false, "least_direct_gap_eV": 3.96, "density_g_per_cm3": 7.24, "volume_Å3_per_atom": 15.18, "magnetic_order": "none", "formation_energy_with_spin_orbit_eV_per_atom": -1.468, "band_gap_with_spin_orbit_eV": 3.5, "least_direct_gap_with_spin_orbit_eV": 3.7, "dimensions_of_bonding": 3, "is_polar": false, "nearest_neighbours_Å": {"Se–O": 1.64, "Pb–F": 2.43}, "neighbours": {"Pb": "4 F at 2.43 to 2.74 Å and 4 O at 2.51 to 2.84 Å [1 more O at 3.26 Å]", "Se": "4 O (2 at 1.64 and 2 at 1.66 Å) [SeO₄ tetrahedron]", "O1": "1 Se at 1.66 Å and 2 Pb at 2.51 and 2.66 Å", "O2": "1 Se at 1.64 Å and 2 Pb at 2.82 and 2.84 Å", "F": "4 Pb at 2.43 to 2.74 Å"}, "shortest_distances_of_other_pairs_Å": {"Pb–Pb": 3.93}, "lowest_mixture_of_other_formulas": [{"formula": "PbSeO4", "space_group": "P2_1/c", "share_of_atoms": 0.667, "formation_energy_eV_per_atom": -1.043, "structure_is_from": "the Materials Project"}, {"formula": "PbF2", "space_group": "Fm-3m", "share_of_atoms": 0.333, "formation_energy_eV_per_atom": -2.557, "structure_is_from": "the Materials Project"}], "energy_above_that_mixture_meV_per_atom": -6}, "notes_on_the_results": {"notes": ["Through its 4 O and 4 F, Pb shares edges with 7 Pb, and corners with 2 Pb and 4 Se. Through its 4 O, Se shares corners with 8 Pb.", "The relaxed crystal is itself among the listed phases, one from OQMD.", "No moments survive from a start with parallel spins.", "The band gap is indirect, from the zone-boundary point k = (0.5, 0.5, 0) to the zone-boundary point k = (1, 0, 0). The least direct gap lies at a point near k = (1, 0.44, 0). Here k is in the reciprocal axes of the conventional cell."]}, "run_times": {"relaxation_and_ground_state": ["r²SCAN single point, 2 runs (18 atoms): 11 s (30 k-points) and 20 s (36 k-points, spin-polarised) on 4 vCPUs (AMD EPYC).", "r²SCAN relaxation, 2 runs (18 atoms): 11 s (144 k-points, 2 steps) and 12 s (36 k-points, 8 steps) on 16 vCPUs (AMD EPYC).", "r²SCAN single point with band energies, 2 runs (18 atoms, 36 k-points): 10 s (bands at 50 k-points) and 16 s (bands at 100 k-points) on 16 vCPUs (AMD EPYC).", "r²SCAN single point with band energies (18 atoms, 36 k-points, bands at 17 k-points): 13 s on 4 vCPUs (AMD EPYC).", "r²SCAN+SOC single point with band energies, 2 runs (18 atoms, 30 k-points): 12 s (bands at 13 k-points) and 27 s (with a search for the band edges over many further k-points) on 16 vCPUs (AMD EPYC).", "Together these used 26 vCPU-minutes."]}}